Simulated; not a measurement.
{"formula": "Zr3Cu4Si6", "space_group": "I4/mmm", "property": "Seebeck coefficient against doping and temperature", "of": {"carriers": "electrons"}, "method": {"name": "Boltzmann equation at a constant relaxation time, on HSE06's bands with spin–orbit coupling, as our own script fitted them to its levels and r²SCAN's", "program": "The DFT code and BoltzTraP2 26.3.1", "known_error": "In our tests on five undoped semimetals at 300 K, it had the wrong sign in two, and missed the measured coefficients by 8 to 79 μV/K, while it gave another, Fe₂VAl, a false gap of about 1 eV. In later tests with the DFT code on ScAs and WSi₂, whose bands overlap by over 1 eV, it had the right signs, and missed their small coefficients by up to 7 μV/K. Our only test on a doped crystal whose bands overlap by over 0.1 eV in r²SCAN was Cu₃SbSe₄, which is really a semiconductor, and there it missed measured coefficients by up to 370 μV/K."}, "notes": ["Each mass is that of one parabolic band with as many electrons and the same conductivity or Seebeck coefficient. Those are of the electrons alone, and count the undoped crystal's own among them.", "The values without an axis are for grains of all orientations side by side.", "While one sign of carrier conducts, the coefficient depends on how the relaxation time changes with energy, and not on its length. The second set of values has scattering in proportion to the density of states, which in doped crystals missed measurements by more, nearly always falling short, and sometimes had the wrong sign. Among undoped semimetals it had the measured sign in CoSi, NbP, NbAs, TaAs and ScAs, but on r²SCAN's bands not in Fe₂VAl.", "Doping only moves the Fermi level in the static crystal's bands, which is crude at 10²¹ per cm³. Phonon drag and polarons are left out, and whether the crystal can be so doped or so heated isn't calculated."], "caution": "Some of these results are doubtful; see the notes after them.", "structure": {"cell": {"a": 3.713, "c": 28.19}, "sites": [["Zr", "2a", 0, 0, 0], ["Zr", "4e", 0, 0, 0.3256], ["Cu", "8g", 0, 0.5, 0.0899], ["Si", "4d", 0, 0.5, 0.25], ["Si", "4e", 0, 0, 0.1446], ["Si", "4e", 0, 0, 0.4591]], "relaxed_in": "r²SCAN", "starting_structure": "a measured one from the Crystallography Open Database"}, "values": {"seebeck_coefficient_microvolt_per_K": null}, "ground_state": {"method": "r²SCAN", "program": "dft", "energy_above_hull_meV_per_atom": 0, "magnetic_order": "none"}, "notes_on_the_results": {"notes": ["The interpolation misses further points by about 14 meV, which is more than our check allows. So the figures are only a guide, and aren't counted as this crystal's values.", "The bands are r²SCAN's, corrected by a fit to HSE06's own levels at 48 k-points. Near the edges the fit misses a point that is left out of it by about 10 meV, on average.", "The bands have an overlap of 3.26 eV, against an overlap of 2.81 eV in r²SCAN with spin–orbit coupling. A narrow gap or an overlap can change much with the method, and these results with it.", "Within 0.3 eV of their bottom, the conduction bands have minima at the zone-boundary point k = (0.5, 0.5, 0) (one valley). Here k is in the reciprocal axes of the conventional cell. Valleys with a barrier of under 15 meV between them count as one.", "BoltzTraP2 interpolated the bands from 668 k-points that symmetry leaves distinct, and misses further points in and around the overlap by about 14 meV.", "If the real crystal has a gap, even HSE06 may leave it too narrow or closed, since the structure was relaxed without one, which can move the bonds that set it.", "The undoped crystal's own electrons and holes change the coefficient by 10 μV/K or more up to 10²⁰ per cm³ at 300 K, up to 10²⁰ at 600 K and up to 10²¹ at 900 K, and the second set's often at heavier doping and lower temperature too. Those values hang on the overlap, and on giving electrons and holes the same relaxation time.", "The undoped values hang on the overlap, and the coefficient above all on the assumption that electrons and holes have the same relaxation time.", "The highest power factor is sought among the dopings of 10¹⁷ to 10²¹ per cm³ that give the coefficient the carriers' own sign, and leave the Fermi level within 0.5 eV of the overlap. At 300, 600 and 900 K its coefficient is under 100 μV/K in size, so the carriers' own conduction of heat would leave a poor thermoelectric."]}, "run_times": {"this_property": ["r²SCAN+SOC single point with band energies, 12 runs (13 atoms, 256 k-points): from 18 s (bands at 6 k-points) to 37 s (bands at 84 k-points) on 16 vCPUs (AMD EPYC), summing to 6.5 min.", "Gaussian-process model of a hybrid's correction to the bands, 4 runs: 1 to 2 s each on 4 vCPUs, summing to 5 s.", "HSE06+SOC single point with band energies, 3 runs (13 atoms, 25 k-points, light settings): from 81 s (bands at 12 k-points) to 1.9 min (bands at 18 k-points) on 16 vCPUs (AMD EPYC), summing to 4.6 min.", "BoltzTraP2, band interpolation and Boltzmann transport (13 atoms, 25 bands, 668 irreducible k-points): 18 s on 4 vCPUs (Intel Xeon).", "BoltzTraP2, band interpolation and search for valleys (13 atoms, 25 bands, 668 irreducible k-points): 12 s on 4 vCPUs (Intel Xeon).", "Together these used 3.0 vCPU-hours."]}}